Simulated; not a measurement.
{"formula": "Cs3BiPa2O9", "space_group": "P-3m1", "property": "relaxed structure and formation energy", "method": {"name": "r²SCAN", "program": "dft", "known_error": "On compounds of Pa to Cm in our tests, with or without rVV10, it missed over 50 measured formation enthalpies by 0.07 to 0.08 eV per atom and 147 volumes by 2.2% on average. Its competing phases and elements may have used any of our builds. Put on one zero, their energies agreed within 0.13 meV per atom in nine of ten, but about one magnetic run in fifty ended in another state."}, "notes": ["A learned potential took the relaxation's first steps, and DFT finished it. No distortion of lower symmetry was looked for, except any that an order of spins or orbitals brings, so the crystal may be unstable against one.", "The values with spin–orbit coupling rest on a further run, with no atom moved. All the others leave it out. With Pa to Cm we haven't tested the coupling's effect on the formation energy against measurement, and it can differ much between functionals and between programs.", "The hull is built from a list of measured and predicted phases of these elements, in the same method. Most of those were relaxed by a learned potential and then loosely by DFT, which in a few left the potential's cell as it was.", "In our tests the cohesive energies of Th to Cm missed by up to 1 eV per atom.", "Without spin–orbit coupling, which lowers free atoms of Tl, Pb, Bi and Po, the cohesive energy is too high.", "A label such as Cs1 counts that element's sites, in the structure's order.", "The formation energy is relative to bcc Cs, rhombohedral Bi, tetragonal Pa and O₂ molecules.", "Our list of phases has no other structure of this formula, so none was compared.", "Few compounds of Pa have been made, so a missing competing phase is likelier than usual.", "Protactinium has no stable isotope, so this crystal is radioactive.", "Where empty 5f levels set the gap, that in r²SCAN can be far narrower than a hybrid functional's, and we haven't tested it against measurement.", "With spin–orbit coupling a gap in r²SCAN is usually too narrow, so it needn't be nearer the real one than the gap without."], "values": {"formation_energy_eV_per_atom": -2.598, "energy_above_hull_meV_per_atom": 18, "cohesive_energy_eV_per_atom": 5.44, "band_gap_eV": 1.69, "gap_is_direct": false, "least_direct_gap_eV": 1.79, "density_g_per_cm3": 7.98, "volume_Å3_per_atom": 16.83, "magnetic_order": "none", "formation_energy_with_spin_orbit_eV_per_atom": -2.581, "band_gap_with_spin_orbit_eV": 1.38, "least_direct_gap_with_spin_orbit_eV": 1.71, "dimensions_of_bonding": 3, "is_polar": false, "nearest_neighbours_Å": {"Bi–O": 2.17, "Pa–O": 2.19, "Cs–O": 3.09}, "neighbours": {"Cs1": "12 O at 3.10 Å [CsO₁₂ cuboctahedron]", "Cs2": "12 O (3 at 3.09, 6 at 3.10 and 3 at 3.11 Å) [CsO₁₂ cuboctahedron]", "Bi": "6 O at 2.17 Å [BiO₆ octahedron]", "Pa": "6 O (3 at 2.19 and 3 at 2.21 Å) [PaO₆ octahedron]", "O1": "2 Pa at 2.21 Å (180° apart) and 4 Cs (2 at 3.10 and 2 at 3.11 Å)", "O2": "1 Bi at 2.17 Å, 1 Pa at 2.19 Å and 4 Cs (1 at 3.09 and 3 at 3.10 Å)"}, "shortest_distances_of_other_pairs_Å": {"Cs–Pa": 3.75, "Cs–Bi": 3.79}, "lowest_mixture_of_other_formulas": [{"formula": "CsPaO3", "space_group": "Fd-3m", "share_of_atoms": 0.667, "formation_energy_eV_per_atom": -3.303, "structure_is_from": "our own calculations"}, {"formula": "CsBiO3", "space_group": "R-3", "share_of_atoms": 0.333, "formation_energy_eV_per_atom": -1.241, "structure_is_by_analogy": true}], "energy_above_that_mixture_meV_per_atom": 18}, "structure": {"cell": {"a": 6.197, "c": 7.592}, "sites": [["Cs", "1a", 0, 0, 0], ["Cs", "2d", "1/3", "2/3", 0.3351], ["Bi", "1b", 0, 0, 0.5], ["Pa", "2d", "1/3", "2/3", 0.829], ["O", "3e", 0.5, 0, 0], ["O", "6i", 0.1651, 0.8349, 0.6651]], "relaxed_in": "r²SCAN", "before_relaxation": {"source": "a calculated one from the Alexandria database", "space_group": "P-3m1", "cell": {"a": 6.257, "c": 7.667}, "sites": [["Cs", "1a", 0, 0, 0], ["Cs", "2d", "1/3", "2/3", 0.3354], ["Bi", "1b", 0, 0, 0.5], ["Pa", "2d", "1/3", "2/3", 0.8305], ["O", "3e", 0.5, 0, 0], ["O", "6i", 0.1671, 0.8329, 0.6678]]}}, "notes_on_the_results": {"notes": ["Through its 6 O, Bi shares corners with 6 Pa. Through its 6 O, Pa shares corners with 3 Bi and 3 Pa (Pa–O–Pa 180°). That count leaves out Cs.", "No moments survive from a start with parallel spins.", "The band gap is indirect, from A to K. The least direct gap lies at K."]}, "run_times": {"relaxation_and_ground_state": ["The learned potential PET-MAD, first guess at the structure, which DFT may not use (15 atoms): 9 s on 4 vCPUs (AMD EPYC).", "r²SCAN single point, 3 runs (15 atoms): from 9 s (36 k-points) to 16 s (144 k-points) on 4 vCPUs (Intel Xeon), summing to 41 s.", "r²SCAN relaxation (15 atoms, 36 k-points, 6 steps): 22 s on 4 vCPUs (Intel Xeon).", "r²SCAN single point with band energies, 2 runs (15 atoms, 36 k-points): 10 s (bands at 7 k-points) and 29 s (bands at 39 k-points) on 4 vCPUs (Intel Xeon).", "r²SCAN+SOC single point with band energies, 2 runs (15 atoms, 36 k-points): 17 s (with a search for the band edges over many further k-points) and 19 s (bands at 9 k-points) on 16 vCPUs (Intel Xeon).", "Together these used 17 vCPU-minutes."]}}